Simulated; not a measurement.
{"formula": "Y3Ru4Ga4", "space_group": "I-43m", "property": "Bader charges", "method": {"name": "r²SCAN, with Bader's analysis of the density", "program": "our DFT code", "known_error": "In our tests on over 100 crystals, our DFT code's and VASP's mean charges of an element differed by 0.01 e in the median, and by about 0.3 e at most, in perchlorates, where our DFT code's match a calculation with all the electrons."}, "notes": ["A Bader charge is not an oxidation state: in a salt it's usually smaller, and in an alloy it also counts how the atoms share the space.", "Our own script averages the atoms' charges, and gives any maximum of the density on a bond between two like atoms of a non-metal or metalloid to those atoms.", "Electrons between the atoms, as in an electride, count as an atom's unless the density has a maximum there."], "structure": {"cell": {"a": 7.544}, "sites": [["Y", "6b", 0, 0.5, 0.5], ["Ru", "8c", 0.1263, 0.1263, 0.1263], ["Ga", "8c", 0.3077, 0.3077, 0.3077]], "relaxed_in": "r²SCAN", "starting_structure": "a calculated one from the Alexandria database"}, "values": {"mean_charges_e": {"Y": 1.67, "Ru": -0.94, "Ga": -0.32}, "mean_basin_volumes_Å3": {"Y": 17.4, "Ru": 20.9, "Ga": 19.7}}, "ground_state": {"method": "r²SCAN", "program": "our DFT code", "energy_above_hull_meV_per_atom": 73, "magnetic_order": "none"}, "run_times": {"this_property": ["Our DFT code, r²SCAN single point with Bader charges (11 atoms, 8×8×8 k-mesh): 29 s on 4 vCPUs (AMD EPYC)."]}}